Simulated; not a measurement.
{"formula": "YPtIn4", "space_group": "Cmcm", "property": "orbital make-up of the electronic states", "method": {"name": "r²SCAN, with Löwdin's projections of the states", "program": "our DFT code", "known_error": "In our tests on 61 crystals, our DFT code and VASP agreed within 0.05 eV on a centre and 1 point on a share nine times in ten, but another choice of orbitals often changes a share by 10 to 60% of itself, and typically moves a centre by 0.1 eV, or by 0.3 for an early metal's d and 0.7 for a metal's p."}, "notes": ["Our DFT code projects the states on free atoms' orbitals, made orthogonal by Löwdin's method, and our own script averages over energy, so counts and shares are approximate.", "A shell's centre is the mean energy of the middle 80% of its filled states, over all its element's atoms, and its marks are the means around their 10% and 90% points. Its count includes its share of the bonds, so a formally empty shell has one too.", "Energies are from the Fermi level, and states are counted down to −12 eV, or −17 for Y 4d, In 5s and In 5p. A shell may have gaps between its marks, so its centre is a mean and needn't be a level. Weight in a distant band can pull a mark far out, and the centre too.", "Densities of states are of both spins, and are converged to about 5%, except beside narrow peaks and in dips. Those at the Fermi level are averaged over about 0.1 eV, so beside a steep edge they take in its tail.", "The rest of the states lies in shells that aren't named, such as most elements' outer s, or in no orbital, as between the atoms. Most metals' empty p shells aren't projected on, so their neighbours' counts and shares take in part of that weight.", "The d shell of Y is wide enough to take in part of the neighbours' states, so its weight in the filled states and at the Fermi level can be too high.", "These states are calculated without spin–orbit coupling, which would split In 5p and Pt 5d."], "values": {"filled_shells": {"Y 4d": {"electrons_per_atom": 2.0, "centre_eV": -2.48, "lower_mark_eV": -6.4, "upper_mark_eV": -0.4}, "Pt 5d": {"electrons_per_atom": 9.0, "centre_eV": -3.87, "lower_mark_eV": -5.2, "upper_mark_eV": -2.4}, "In 5s": {"electrons_per_atom": 1.1, "centre_eV": -6.02, "lower_mark_eV": -9.2, "upper_mark_eV": -2.0}, "In 5p": {"electrons_per_atom": 2.1, "centre_eV": -3.57, "lower_mark_eV": -7.8, "upper_mark_eV": -0.8}}, "states_at_the_fermi_level_per_eV_per_atom": 0.23, "mean_states_per_eV_per_atom_in_ranges_from_the_fermi_level": {"−1.5 to 0 eV": 0.39, "−0.3 to 0 eV": 0.27, "0 to 0.3 eV": 0.24, "0 to 1.5 eV": 0.46}, "shares_at_the_fermi_level_percent": {"In 5p": 46, "Y 4d": 30, "In 5s": 11, "Pt 5d": 8, "the rest": 5}, "states_at_the_fermi_level_per_eV_per_atom_of_its_element": {"Y 4d": 0.4, "Pt 5d": 0.11, "In 5s": 0.037, "In 5p": 0.16}}, "structure": {"cell": {"a": 4.406, "b": 16.37, "c": 7.666}, "sites": [["Y", "4c", 0, 0.3713, 0.25], ["Pt", "4c", 0, 0.73, 0.25], ["In", "4a", 0, 0, 0], ["In", "4c", 0, 0.5633, 0.25], ["In", "8f", 0, 0.1813, 0.05]], "relaxed_in": "r²SCAN", "starting_structure": "a calculated one from the Alexandria database"}, "ground_state": {"method": "r²SCAN", "program": "our DFT code", "energy_above_hull_meV_per_atom": 39, "magnetic_order": "none"}, "notes_on_the_results": {"notes": ["Within 1.5 eV of the Fermi level the density of states, per eV and atom and averaged over about 0.1 eV, is highest (0.77) at +1.40 eV. Within 1.5 eV of the Fermi level it is lowest (0.23) at the Fermi level."]}, "run_times": {"this_property": ["Our DFT code, r²SCAN single point with density of states (12 atoms, 320 k-points, 2,304-point k-mesh for the density of states): 51 s on 16 vCPUs (AMD EPYC)."]}}